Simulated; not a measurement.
{"formula": "GdFeO3", "space_group": "Pnma", "property": "how the gap and the moments change with volume and pressure", "method": {"name": "a calculation under pressure, starting from the crystal as relaxed in revPBE", "program": "our DFT code", "run_in": "revPBE", "as_run": ["Our DFT code calculated the response to pressure, in revPBE."], "in_general": "The crystal is held at 2% less and more volume, or 1% if its gap is narrow, with its shape and atoms relaxed, in the ground state's own method and magnetic order. The gap is that method's own, and not a hybrid's. No slope counts where the two sides differ widely, as when another band edge or spin state takes over. Our DFT code or VASP gives each cell's forces, stress, moments and levels. Our DFT code relaxes the atoms, and our own scripts do so for VASP, whose stress they correct for its cutoff. They also choose the cells and take differences."}, "notes": ["These calculations were built for searches that have targets. A number that is said to meet or count for no target, or not to be judged, is one that we don't rely on."], "caution": "Some of these results are doubtful; see the notes after them.", "values": {"gap's_slope_with_the_logarithm_of_the_volume_in_eV": null, "gap's_slope_with_pressure_in_meV_per_GPa": null, "least_direct_gap's_slope_with_the_logarithm_of_the_volume_in_eV": null, "growth_of_the_moments_for_1%_more_volume_in_%": 0.11, "bulk_modulus_under_hydrostatic_pressure_in_GPa": 155}, "structure": {"cell": {"a": 5.709, "b": 7.765, "c": 5.391}, "sites": [["Gd", "4c", 0.0676, 0.25, 0.4816], ["Fe", "4a", 0, 0, 0], ["O", "4c", 0.4634, 0.25, 0.6072], ["O", "8d", 0.1963, 0.5555, 0.697]], "relaxed_in": "revPBE", "starting_structure": "a measured one from the Crystallography Open Database"}, "notes_on_the_results": {"notes": ["Our DFT code calculated the response to pressure, in revPBE.", "Under pressure: with 2% less and more volume (steps of 0.02 in ln V), and the shape and atoms relaxed, in the same magnetic order, the pressure changes by +3.23 and −2.95 GPa, which is a bulk modulus of 155 GPa. Each 1% of volume changes a by 0.29%, b by 0.40% and c by 0.32%.", "The revPBE gap changes by −36 meV when squeezed and by +27 meV when stretched. Those make no single slope. The squeezed side alone gives a dE/d ln V of 1.79 eV and the stretched side 1.34, and neither counts for a target.", "The least direct gap changes by −36 meV when squeezed and by +27 meV when stretched. Those make no single slope. The squeezed side alone gives a dE/d ln V of 1.79 eV and the stretched side 1.34, and neither counts for a target.", "The integral of the spin density's size, which is 2.20 μB per atom, changes by −0.24% when squeezed and by +0.22% when stretched, so d ln m/d ln V is 0.11."]}, "run_times": {"this_calculation": ["Our DFT code, revPBE relaxation in a fixed cell, 9 runs (20 atoms, 168 k-points, spin-polarised): from 83 s (3 steps) to 6.5 min (5 steps) on 16 vCPUs, summing to 27 min.", "Our DFT code, revPBE single point with band energies, 3 runs (20 atoms, 168 k-points, spin-polarised): from 47 s (bands at 47 k-points) to 67 s (bands at 56 k-points) on 16 vCPUs (AMD EPYC), summing to 3.0 min.", "Together these used 8.0 vCPU-hours."]}}